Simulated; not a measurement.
{"formula": "Ca2Pt5Be4", "space_group": "Fmmm", "property": "optical response and colour of a metal", "method": {"name": "r²SCAN", "program": "dft", "known_error": "In our tests on 21 metals, its reflectance near 633 nm missed the measured one by 4 percentage points in the median, but by 19 to 28 in copper, TiN and AuAl₂, and in an earlier test by 38 in VN."}, "notes": ["The spectrum is that of independent particles, without local fields or spin–orbit coupling. The free electrons' damping isn't calculated, but taken as 0.1 eV. The transitions between bands are smeared by 0.1 eV, and their lifetimes, which would smooth peaks and dips, are left out.", "A reflectance is a flat surface's at normal incidence, and the colour is that of its mirror reflection in daylight. They and ε are means over polarisations. The film is free-standing and has that mean ε, and the sunlight is AM1.5G. The sphere is far smaller than the wavelength, and a value for a range is a mean over photon energy.", "The lowest plasmon is taken as the first energy at which ε₁ rises through zero with an ε₂ under 2, or under 5 if that zero is sharp. The strongest peak of energy loss can lie far higher. Over 8 eV ε₁ often grazes zero, so the plasmon can be many eV wide, and another zero could have counted. Its energy hasn't been tested against measurement."], "values": {"unscreened_plasma_energy_of_free_electrons_eV": 4.1, "least_unscreened_plasma_energy_over_polarisations_eV": 2.17, "polarisation_of_plasmon_and_onset": "along c", "lowest_plasmon_eV": 13.25, "interband_onset_eV": null, "reflectance_percent": {"450 nm": 60, "550 nm": 65, "633 nm": 66, "650 nm": 67}, "permittivity_at_633_nm": {"ε1": -10, "ε2": 15}, "interband_ε2": {"0.5 eV": 60, "0.75 eV": 41, "1 eV": 43, "1.25 eV": 42, "1.5 eV": 33, "2 eV": 15, "3 eV": 7.5, "5 eV": 4.9}, "plasmonic_quality_−ε1/ε2_at_633_nm": 0.67, "colour_CIELAB": {"L*": 84, "a*": -1, "b*": 5, "C*": 5}, "sunlight_absorbed_by_an_opaque_piece_percent": 35, "daylight_through_a_10_nm_film_percent": 31, "width_of_hyperbolic_range_eV": 0.0, "absorption_of_a_small_sphere_in_water_um2_per_um3": {"400 to 700 nm": 20, "700 to 1350 nm": 3.5}, "mean_interband_ε2_from_800_to_2500_nm": 43}, "structure": {"cell": {"a": 5.545, "b": 9.56, "c": 12.985}, "sites": [["Ca", "8i", 0, 0, 0.3675], ["Pt", "4a", 0, 0, 0], ["Pt", "8e", 0.25, 0.25, 0], ["Pt", "8f", 0.25, 0.25, 0.25], ["Be", "16m", 0, 0.1595, 0.13]], "relaxed_in": "r²SCAN", "starting_structure": "a calculated one from the Alexandria database"}, "ground_state": {"method": "r²SCAN", "program": "dft", "energy_above_hull_meV_per_atom": 17, "magnetic_order": "none"}, "notes_on_the_results": {"notes": ["The free electrons' plasma energy is 4.10 eV (3.5 along a, 2.2 along b and 5.8 along c). The plasmon is given for light polarised along c, where the crystal conducts best. That polarisation's ε₁ first rises through zero at 5.19 eV, but with an ε₂ of 3.8 that is too damped to count as a plasmon. With such a loss a zero counts only if its width is under a fifth of its energy, and this one's width is more than that energy. The lowest zero that is sharp, or has little loss, is the plasmon at 13.25 eV.", "For light polarised along c, the ε₂ of the transitions between bands is already over 1 at 0.3 eV, the lowest energy that is looked at, so no onset is given. A clear window, in which it stays under 1 just above the plasmon, is looked for only where the plasmon lies under 5 eV.", "At 633 nm, by axis, ε is 1.2 + 18i along a, −6.5 + 18i along b and −26 + 10i along c. Depending on the polarisation, it reflects 51% along a, 60% along b and 87% along c, a contrast of 36 points.", "The absorption of a small sphere of it in water has no strong, clear peak between 0.5 and 5 eV, but rises to 74 μm² per μm³ by 5 eV. The sphere's plasmon needs ε₁ near −3.5 and a small ε₂.", "From 3.31 eV to 4.65 eV, ε₁ is negative for one polarisation and positive for another, and that is the widest of several such stretches. But to count as hyperbolic it has to be larger in size than ε₂ in both, and no such range is 0.05 eV wide. Within that stretch it comes nearest at 3.92 eV, where ε is −2.0 + 9.2i along a, 3.4 + 5.7i along b and −2.4 + 3.9i along c."]}, "run_times": {"this_property": ["r²SCAN single point with independent-particle optics (11 atoms, 384 k-points, 192-point k-mesh for the optics, 148 bands, k·p interpolation between the k-points): 3.4 min on 4 vCPUs (Intel Xeon)."]}}